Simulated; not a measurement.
{"formula": "AgTaO3", "space_group": "R-3c", "property": "point defect", "of": {"defect": "interstitial Ag"}, "method": {"name": "DD-RSH-CAM supercell at one k-point, with the atoms held where r²SCAN left them after a search in PBEsol, and corrected for its size", "program": "VASP 6.6.1, with our DFT code for the band gap and the permittivities, and pydefect 0.10.1 for the correction"}, "notes": ["Where Ag has a partly filled d or f shell, its levels are less sure, since its structures and spins come from semilocal functionals, and a hybrid too can misplace such a shell.", "No charge more positive than +3 was calculated, though it may reach one, so a level may be missing. Each charge's spin was chosen at a k-point that splits degenerate levels, and in PBEsol unless another came close there, so a higher one may be the true one. Only its likeliest places were calculated, so a lower one may have been missed. Only the nearest neighbours are listed, so longer bonds may be left out.", "The remaining notes are on the crystal's structure and ground state.", "r²SCAN puts Cu's and Ag's filled d levels too high, so such a compound's gap is typically 0.8 to 1.5 eV too narrow, and can close."], "caution": "Some of these results are doubtful; see the notes after them.", "values": {"host_band_gap_eV": 4.24, "stable_charges": null, "transition_levels": [{"charges": "+3/+2", "above_valence_band_eV": 1.51, "below_conduction_band_eV": 2.73}, {"charges": "+2/+1", "above_valence_band_eV": 1.91, "below_conduction_band_eV": 2.33}, {"charges": "+1/-1", "above_valence_band_eV": null, "below_conduction_band_eV": null}]}, "structure": {"cell": {"a": 5.522, "c": 13.763}, "sites": [["Ag", "6a", 0, 0, 0.25], ["Ta", "6b", 0, 0, 0], ["O", "18e", 0.442, 0, 0.25]], "relaxed_in": "r²SCAN", "starting_structure": "a calculated one from the Materials Project"}, "ground_state": {"method": "r²SCAN", "program": "our DFT code", "energy_above_hull_meV_per_atom": 0, "magnetic_order": "none"}, "notes_on_the_results": {"notes": ["Charges from +3 to −1 were calculated, in a supercell of 60 atoms whose images lie 9.6 Å apart. There, at one mean-value k-point, away from Γ, VASP relaxed twelve defect structures with PBEsol, and then, with r²SCAN, the best at each charge that the defect held. A relaxation stops, often at its first step in the second functional, once it is predicted to gain under 4 meV more in the first or 8 meV in the second, and that gain is counted. One that runs out of steps may have up to 50 meV left. The size correction (after Kumagai and Oba) uses a static permittivity taken as over 200. In our DFT code's perturbation theory with r²SCAN a polar vibration is too near zero in frequency to fix the permittivity, and that vibration is taken as real and very soft.", "VASP then ran DD-RSH-CAM on four of the defect's structures and on the perfect cell, with the atoms held. Those are the states that were stable in r²SCAN or might become so, with any other spin that lay lowest in PBEsol but that neither of the two could hold, and the hybrid hasn't tested any other charge. The valence-band top is the perfect cell's highest level, moved by r²SCAN's step from its k-point to the true top, and the gap of 4.2 eV is DD-RSH-CAM's by our DFT code. These values leave out spin–orbit coupling, which narrows the ground state's gap by 0.06 eV. DD-RSH-CAM's share of exact exchange falls from 100% at short range to 17% at long range, which is the inverse of the crystal's electronic permittivity, and is half way between at 0.3 Å. Where a band edge is made of d levels whose shell isn't full, DD-RSH-CAM's gap can be far too wide: by 1 to 3 eV in the monoxides from MnO to NiO (Liu et al., 2020, J. Phys.: Condens. Matter 32, 015502). In our tests it is 0.7 eV too wide in TiO₂, whose shell is empty, and in LiCoO₂, whose cobalt has no moment, it is 6.5 eV where HSE06 gives 4.2.", "As the Fermi level rises through the gap, the defect's charge seems to go from +3 to +2, then +1, then −1. (+3/+2) lies 1.51 eV above the valence-band top and 2.73 eV below the conduction-band bottom. (+2/+1) lies 1.91 eV above the valence-band top and 2.33 eV below the conduction-band bottom. (+1/−1) isn't settled: at a charge of 0, its electron might trap itself in so polar a crystal, and no distortion that would trap it was calculated. Whatever that state's energy, the charges +1 and −1 cross 4.02 eV above the valence-band top and 0.22 eV below the conduction-band bottom, so the donor level is at least that deep. The charge of −1 may not be stable at all, since the state at a charge of 0 may lie lower.", "Counting from the valence-band top, the study from r²SCAN's energies, in HSE06's gap of 3.4 eV, has (+3/+2) at 1.51 eV; (+2/+1) at 1.58 eV; (+1/0) not settled. That puts (+3/+2) 1.87 eV and (+2/+1) 1.79 eV below HSE06's conduction-band bottom.", "At a charge of +1, it has 4 O at 2.10 to 2.37 Å and 2 Ag at 2.55 Å. At a charge of +2, with one unpaired electron and 85% of the atoms' spin on one Ag and four O, it has 4 O at 2.07 to 2.17 Å. At a charge of −1, it has 4 O at 2.24 to 2.66 Å, 2 Ag at 2.50 to 2.54 Å and 2 Ta at 2.61 Å, and one O atom has moved 1.1 Å away from it. At a charge of +3, it has 4 O at 2.00 to 2.03 Å.", "At a charge of +3, DD-RSH-CAM leaves a force of 1.0 eV/Å, net of any in the perfect cell, on an atom, so that state might gain up to some tenths of an eV by relaxing."], "on_the_method": {"known_error": "This sort of defect wasn't checked systematically, but donors' levels deeper than 0.1 eV were 0.4 eV from measured ones on average, and anion vacancies' 0.2 eV."}}, "run_times": {"this_property": ["Our DFT code, r²SCAN DFPT permittivity and Born charges with their ground state (10 atoms, 5×5×5 k-mesh, further k-points of its own for the field's response): 16 s on 16 vCPUs (AMD EPYC).", "Our DFT code, RPA@r²SCAN dielectric matrix at one q-point with its ground state (10 atoms, 4 k-points, 1,087 empty bands, 150 eV screening cutoff): 7 s on 16 vCPUs (AMD EPYC).", "Our DFT code, DD-RSH-CAM single point (10 atoms, 4×4×4 k-mesh): 22 s on 16 vCPUs (AMD EPYC).", "Our DFT code, DD-RSH-CAM's screened stand-in single point with band energies (10 atoms, 4×4×4 k-mesh, bands at 2 k-points): 25 s on 16 vCPUs (AMD EPYC).", "Our DFT code, HSE06 single point with band energies (10 atoms, 4×4×4 k-mesh, bands at 2 k-points): 22 s on 16 vCPUs (AMD EPYC).", "Our DFT code, r²SCAN single point with band energies (10 atoms, 196 k-points, bands at 4 k-points): 9 s on 4 vCPUs (AMD EPYC).", "Our DFT code, r²SCAN DFPT Γ-point phonons, permittivity and Born charges with their ground state (10 atoms, 5×5×5 k-mesh, further k-points of its own for the field's response): 20 s on 16 vCPUs (AMD EPYC).", "Our DFT code, r²SCAN DFPT Γ-point phonons with their ground state (10 atoms, 8×8×8 k-mesh): 35 s on 16 vCPUs (AMD EPYC).", "pydefect, finite-size charge corrections, 18 runs: 2 to 3 s each on 4 vCPUs, summing to 38 s.", "Its runs, timed or not, include those on the perfect crystal, and the semilocal search for the defect's structures."]}}